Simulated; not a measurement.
{"film": "amorphous Si₄O₅N₂", "gas": "CO", "method": "Plane-wave PAW DFT in VASP 6.6.1, at Γ, in fixed periodic cells with one neutral molecule or atom of the gas. The learned potential PET-MAD-S 1.6, with D3, proposed the sites and paths, and chose the optimiser's steps. Any structure here was then relaxed on r²SCAN+rVV10's own forces, with a cutoff of 400 eV and VASP's standard PAW datasets for most non-metals. Those settings also gave the vibrations, and leave multiple bonds such as N₂'s about 1% too long. Energies are single points at those structures, with more accurate datasets and a cutoff of 600 eV, in r²SCAN+rVV10, rev-vdW-DF2, PBE0-D3(BJ) and r²SCAN. The last lacks long-range dispersion, and any of them may prefer another site or path than the first's. Spin is assumed to be absent. Energies have no zero-point or thermal term, unless they say so.", "cells": "The film is modelled by 6 periodic cells, with no surface, which were chosen from 32 for a low energy, a wide gap and few dangling bonds. First learned NEP potentials quenched them from the melt at a median of about 4 K/ps and a chosen density, with springs against gas molecules, and the learned PET-MAD-S 1.6 annealed those. r²SCAN, in an earlier build of our DFT code, then aged each by keeping whichever of over 100 local disturbances lowered it, and r²SCAN+rVV10 relaxed it to zero stress. This case tried 5 of them, with their atoms relaxed again in VASP.", "check_against_measurements": "This case has no verdict of its own. r²SCAN+rVV10's medians, with zero-point energy, were compared with measurements by marks that were set beforehand. For He, Ne, H₂, O₂, Ar and N₂ in plain, melt-quenched amorphous SiO₂ they're 0.07 eV from silica glass's heats of solution on average, and five bind too strongly. That passes the mark of 0.1 eV, but is 64% of their mean size, so it shows little more than that they're small. SiO₂ of ordinary density that was built by bond switching does the same.", "known_errors": "These are in r²SCAN+rVV10, with percentages of the values' mean size. A case's cells scatter by 0.12 eV (33%) on average, as a standard deviation, so a median of five is itself rough. In cells of 22 films, nearly all of light elements, eight k-points, relaxing at the final settings, or single points in a second code (our DFT code) each moved the value by at most 0.006 eV (under 2%) on average, as did eight copies of the cell with one molecule, in the learned potential. A harder search from another seed found a site more than 0.05 eV lower in 1 of 30 cells, by 0.38 eV (57% of that one).", "film_alone": {"atoms_in_a_cell": {"N": 20, "O": 50, "Si": 40}, "density_g_per_cm3": 2.5, "median_gap_at_Γ_eV": {"r²SCAN+rVV10": 4.25, "rev-vdW-DF2": 3.69, "PBE0-D3(BJ)": 6.07, "r²SCAN": 4.33}}, "definitions": "A cell's energy of solution is that of moving one molecule or atom from the vacuum to the lowest site found in that cell, and is negative where it binds. The gas has to stay whole, with no new covalent bond, though it may bind to a metal's ion, and H₂O, NH₃, HF and H₂ to any cation. The potential relaxed it from dozens of starts in each cell, and r²SCAN+rVV10 from the lowest few of those. A real film also has rare sites that cells so small lack, which could hold the first of a gas more tightly. The gas's vibrations are harmonic, with the film held. One whose force constant is negative or under 0.05 eV/Å² is listed as soft, and is raised to that wherever it's used. The film's strain energy is that of its atoms as they stand, with the gas taken away, minus the relaxed film's. Two of the film's atoms count as bonded up to 0.33 Å beyond their covalent radii's sum, but not a metal to a metal, Si or Ge, nor two cations that only share an edge. A bond is listed as broken or made only if their distance also changes by more than 0.5 Å.", "cells_with_a_value": 5, "doubts": ["Some of these results are doubtful; see the notes after them."], "free_gas_in_r²SCAN+rVV10": {"bonds_Å": [1.135], "wavenumbers_per_cm": [2190]}, "median_energy_of_solution_eV": {"r²SCAN+rVV10": -0.19, "rev-vdW-DF2": -0.07, "PBE0-D3(BJ)": -0.16, "r²SCAN": 0.11}, "methods_with_dispersion_agree": {"on_the_sign": true, "spread_eV": 0.12, "as_a_percent_of_r²SCAN+rVV10's": 63}, "r²SCAN+rVV10's_median_with_the_gas's_zero-point_energy_eV": -0.15, "by_cell": {"cell 1": {"energy_above_the_free_gas_eV": {"r²SCAN+rVV10": -0.3, "rev-vdW-DF2": -0.25, "PBE0-D3(BJ)": -0.3, "r²SCAN": -0.04}, "r²SCAN+rVV10": {"zero-point_energy_above_the_free_gas's_eV": 0.03, "gas's_wavenumbers_per_cm": [60, 80, 90, 110, 140, 2180], "gas's_bonds_Å": [1.137], "nearest_contacts_Å": "C···O 2.93, O···O 2.95, O···O 3.01, C···O 3.14, O···N 3.16, O···Si 3.16", "gas's_Bader_charge": -0.01, "from_its_centre_to_the_untouched_film's_nearest_atom_Å": 3.04, "film's_largest_move_Å": "O 0.05", "film's_strain_energy_eV": 0.01, "film's_bonds_changed": "none", "gas's_atoms_from_its_centre_Å": "O -0.46 0.16 -0.02; C 0.61 -0.22 0.02", "film's_atoms_within_4_Å_of_that_centre": "O 1.25 0.86 2.67; O -0.59 2.18 -2.17; O -2.15 -0.60 2.36; O -1.39 -2.74 1.20; O -1.28 -2.20 -2.19; Si -2.63 -1.73 1.29; O 2.15 2.54 0.82; N -3.21 -1.38 -0.30; Si -2.76 -1.55 -1.96; O 2.75 -2.51 -0.12; N -2.68 0.04 -2.73; O 0.38 -1.49 3.52; O 3.70 -0.15 -1.11; Si 2.06 2.23 2.40; Si -1.79 1.57 -3.08"}}, "cell 2": {"energy_above_the_free_gas_eV": {"r²SCAN+rVV10": -0.15, "rev-vdW-DF2": -0.05, "PBE0-D3(BJ)": -0.14, "r²SCAN": 0.13}, "r²SCAN+rVV10": {"zero-point_energy_above_the_free_gas's_eV": 0.04, "gas's_wavenumbers_per_cm": [40, 90, 130, 180, 250, 2140], "gas's_bonds_Å": [1.141], "nearest_contacts_Å": "C···O 2.78, C···O 2.84, O···O 2.84, C···O 2.87, C···O 3.01, O···O 3.13", "gas's_Bader_charge": -0.02, "from_its_centre_to_the_untouched_film's_nearest_atom_Å": 2.69, "film's_largest_move_Å": "O 0.10", "film's_strain_energy_eV": 0.03, "film's_bonds_changed": "none", "gas's_atoms_from_its_centre_Å": "O 0.48 0.02 -0.11; C -0.64 -0.03 0.14", "film's_atoms_within_4_Å_of_that_centre": "O 0.47 -1.53 2.29; O -0.36 2.48 -1.27; O -1.76 0.55 -2.34; O -0.27 -2.96 -0.43; O -1.04 0.39 2.95; Si -0.74 1.76 -2.71; Si 2.02 -1.86 1.90; O 0.55 0.91 -3.18; Si 1.28 -2.99 -0.86; O 2.83 -0.45 1.91; O 1.38 -2.19 -2.28; N 2.38 -2.61 0.42; Si -0.06 -0.73 3.60; Si 0.75 3.60 -0.86; O 2.90 1.47 -2.15; O -2.81 -2.74 0.33"}}, "cell 3": {"energy_above_the_free_gas_eV": {"r²SCAN+rVV10": -0.34, "rev-vdW-DF2": -0.3, "PBE0-D3(BJ)": -0.33, "r²SCAN": -0.07}, "r²SCAN+rVV10": {"zero-point_energy_above_the_free_gas's_eV": 0.03, "gas's_wavenumbers_per_cm": [50, 70, 100, 100, 150, 2180], "gas's_bonds_Å": [1.136], "nearest_contacts_Å": "O···O 2.99, O···O 3.06, O···O 3.07, C···O 3.17, C···N 3.21, C···O 3.34", "gas's_Bader_charge": -0.01, "from_its_centre_to_the_untouched_film's_nearest_atom_Å": 3.12, "film's_largest_move_Å": "O 0.04", "film's_strain_energy_eV": 0.01, "film's_bonds_changed": "none", "gas's_atoms_from_its_centre_Å": "O 0.06 0.46 -0.15; C -0.08 -0.61 0.19", "film's_atoms_within_4_Å_of_that_centre": "O 2.21 -0.27 -2.22; O -2.81 1.52 -0.07; O 0.75 2.52 1.91; O 0.40 -0.09 3.29; O -1.89 1.24 2.48; N 0.85 -2.50 -2.23; Si -2.53 2.25 1.38; Si 1.32 -1.23 -3.24; O -1.76 -2.15 -2.55; Si -1.15 0.31 3.58; O 3.81 -0.31 -0.06; Si -0.67 -3.22 -1.99; O -3.67 -0.86 -0.76; Si 0.03 3.73 1.05; N -2.72 -2.43 1.32; O -1.23 -3.66 -0.55; O 0.41 3.93 -0.54; O 3.08 2.44 0.74"}}, "cell 4": {"energy_above_the_free_gas_eV": {"r²SCAN+rVV10": -0.19, "rev-vdW-DF2": -0.07, "PBE0-D3(BJ)": -0.16, "r²SCAN": 0.11}, "r²SCAN+rVV10": {"zero-point_energy_above_the_free_gas's_eV": 0.05, "gas's_wavenumbers_per_cm": [70, 130, 170, 170, 210, 2190], "gas's_bonds_Å": [1.136], "nearest_contacts_Å": "C···O 2.64, O···O 2.81, O···O 2.87, C···O 2.97, C···O 2.97, O···O 3.02", "gas's_Bader_charge": -0.01, "from_its_centre_to_the_untouched_film's_nearest_atom_Å": 2.68, "film's_largest_move_Å": "O 0.10", "film's_strain_energy_eV": 0.04, "film's_bonds_changed": "none", "gas's_atoms_from_its_centre_Å": "O -0.06 0.29 -0.39; C 0.08 -0.39 0.52", "film's_atoms_within_4_Å_of_that_centre": "O 1.93 1.12 1.64; O -2.87 -0.60 0.27; O -1.76 -1.26 -2.00; O -2.04 1.34 1.67; O 1.18 -1.51 -2.47; Si -2.91 -0.36 -1.33; O 1.41 1.31 -2.63; O -0.49 -3.14 -0.85; O -0.57 3.25 1.01; Si 1.81 0.15 2.96; Si 1.08 -0.10 -3.35; O 3.10 1.52 -0.83; O -2.90 1.22 -1.66; Si 2.82 2.09 0.64; O 1.08 -3.22 1.28; Si -3.32 0.41 1.47; O -0.46 0.10 -3.75; Si -1.78 -2.86 -1.76; Si -1.47 2.72 2.23; Si -0.23 -3.85 0.56; O 1.92 3.40 0.28; N 0.41 0.00 3.94"}}, "cell 5": {"energy_above_the_free_gas_eV": {"r²SCAN+rVV10": -0.16, "rev-vdW-DF2": -0.06, "PBE0-D3(BJ)": -0.14, "r²SCAN": 0.13}, "r²SCAN+rVV10": {"zero-point_energy_above_the_free_gas's_eV": 0.04, "gas's_wavenumbers_per_cm": [70, 110, 150, 160, 250, 2160], "gas's_bonds_Å": [1.139], "nearest_contacts_Å": "C···O 2.70, O···O 2.81, C···O 2.81, O···O 2.98, C···N 3.06, C···O 3.06", "gas's_Bader_charge": -0.02, "from_its_centre_to_the_untouched_film's_nearest_atom_Å": 2.86, "film's_largest_move_Å": "O 0.08", "film's_strain_energy_eV": 0.03, "film's_bonds_changed": "none", "gas's_atoms_from_its_centre_Å": "O 0.28 0.37 -0.15; C -0.37 -0.50 0.20", "film's_atoms_within_4_Å_of_that_centre": "O 1.14 -2.64 -0.48; O -1.46 2.11 -1.50; O -2.99 0.18 -0.55; N 1.61 -1.18 2.43; O -0.70 0.30 3.14; Si -2.49 0.91 -1.92; O 1.68 1.48 2.42; Si 0.94 0.25 3.16; O 2.77 1.99 0.06; O -1.88 -0.29 -2.83; O 0.60 3.51 -0.42; O 2.41 0.55 -2.61; Si 0.16 -3.66 0.32; O -0.12 -3.26 1.89; Si 2.73 -2.61 -0.78; O -1.24 -3.65 -0.44; O 3.42 -1.79 0.36; Si 3.09 1.73 1.66; Si -0.92 3.61 -1.25; Si 3.26 -1.20 1.85"}}}, "notes_on_the_results": {"doubts": ["The gas broke up or bonded to the film in 91 of the learned potential's 1080 relaxations to a site. Those runs are left out. Many starts force it into tight places, so that share isn't a likelihood. Such a reaction could hold it more tightly, or carry it through in another form.", "In cell 1, 1 of r²SCAN+rVV10's relaxations to a site didn't converge, so a lower site may have been missed."]}, "run_times": ["r²SCAN+rVV10 relaxation and vibrations of the free gas, in VASP (2 atoms): 667 s on 16 vCPUs (AMD EPYC).", "single points in r²SCAN+rVV10, then rev-vdW-DF2, then r²SCAN, then PBE0-D3(BJ), in VASP, 16 runs (2 to 112 atoms): 187 to 1,638 s each on 16 vCPUs (AMD EPYC, Intel Xeon).", "r²SCAN+rVV10 relaxation of the film alone, in VASP, 10 runs (110 atoms): 214 to 635 s each on 16 vCPUs (AMD EPYC, Intel Xeon).", "the search for sites and paths with the learned potential PET-MAD-S 1.6, 5 runs (112 atoms): 2,975 to 6,508 s each on 16 vCPUs (AMD EPYC).", "r²SCAN+rVV10 relaxation of the gas at a site, in VASP, 17 runs (112 atoms): 167 to 3,276 s each on 16 vCPUs (AMD EPYC, Intel Xeon).", "r²SCAN+rVV10 search for the saddle at a top, in VASP, 22 runs (112 atoms): 364 to 1,894 s each on 16 vCPUs (AMD EPYC, Intel Xeon).", "r²SCAN+rVV10 relaxations from both sides of the highest top, in VASP, 8 runs (112 atoms): 1,269 to 1,921 s each on 16 vCPUs (AMD EPYC, Intel Xeon).", "single points in r²SCAN+rVV10, in VASP, 10 runs (110 atoms): 202 to 435 s each on 16 vCPUs (AMD EPYC, Intel Xeon).", "r²SCAN+rVV10 vibrations of the gas in the held film, in VASP, 10 runs (112 atoms): 573 to 1,464 s each on 16 vCPUs (AMD EPYC, Intel Xeon)."]}